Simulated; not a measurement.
{"formula": "Co2MnSe4", "space_group": "Fd-3m", "property": "magnetic ordering temperature, exchange couplings and magnons", "method": {"name": "r²SCAN linear response, with a classical Monte Carlo", "program": "The DFT code and UppASD 6.0.2"}, "notes": ["The spins are turned slightly, with all the electrons free to relax, and the energy is mapped on E = −Σ J e·e over pairs of unit vectors, so a positive J favours parallel spins.", "The magnons are from linear spin-wave theory without anisotropy.", "The Curie–Weiss temperature is much rougher than an ordering temperature, and can have the wrong sign where couplings compete.", "A coupling's neighbours are the number of such pairs that an atom of its first site has, on average.", "With the same couplings, quantum spins S would have mean-field and Curie–Weiss temperatures (S + 1)/S times as large as these classical ones.", "The remaining notes are on the crystal's structure and ground state.", "r²SCAN can choose the wrong magnetic order, or give one to a crystal that really has none."], "caution": "The crystal's structure or ground state is in some doubt; see the notes after the results.", "values": {"neel_temperature_K": 211, "mean_field_temperature_K": 238, "curie_weiss_temperature_K": -62, "model_keeps_the_order": true, "magnon_bandwidth_meV": 27, "fastest_magnon_speed_km_per_s": 13, "mean_spins_with_what_they_induce_μB": {"Mn": 4.89}, "chief_couplings": [{"pair": "Mn–Mn", "distance_Å": 4.41, "neighbours": 4, "spins": "opposed", "J_meV": -4.71}, {"pair": "Mn–Mn", "distance_Å": 7.2, "neighbours": 12, "spins": "parallel", "J_meV": 1.5}, {"pair": "Mn–Mn", "distance_Å": 8.44, "neighbours": 12, "spins": "opposed", "J_meV": -1.77}, {"pair": "Mn–Mn", "distance_Å": 10.18, "neighbours": 6, "spins": "parallel", "J_meV": 1.41}]}, "structure": {"origin_choice": 2, "cell": {"a": 10.179}, "sites": [["Co", "16c", 0, 0, 0], ["Mn", "8b", 0.375, 0.375, 0.375], ["Se", "32e", 0.2349, 0.2349, 0.2349]], "relaxed_in": "r²SCAN", "starting_structure": "a calculated one from the Alexandria database"}, "ground_state": {"method": "r²SCAN", "program": "dft", "energy_above_hull_meV_per_atom": 28, "magnetic_order": "antiferromagnetic"}, "notes_on_the_results": {"notes": ["In this calculation it is an insulator.", "All of one atom's couplings add up to: Mn +61.6 meV. In such a sum each counts as positive where it favours this order. The model fades them out between 7 and 14 Å, and each sum is of the faded ones, though the chief couplings are given whole. In the model, parallel spins lie 39 meV per spin above this order, with the structure held.", "In the model this order is stable against every small turn, so no spiral, canting or other order lies lower.", "The response is on a k-mesh of 125 points, with a smearing of 0.05 eV.", "For Cr, Mn, Fe and Ni, r²SCAN's couplings are usually too strong (judging by Alaei et al., arXiv:2504.15764). Classical spins order too low, which partly hides that in the temperature.", "The remaining notes are on the crystal's structure and ground state.", "Without a U, the gap in r²SCAN of a compound with moments on an open d shell can be several times too narrow."]}, "run_times": {"this_property": ["r²SCAN single point (14 atoms, 4×4×4 k-mesh, spin-polarised, light settings): 10 s on 4 vCPUs (AMD EPYC).", "r²SCAN single point with exchange couplings (14 atoms, 5×5×5 k-mesh, spin-polarised): 2.1 min on 16 vCPUs (Intel Xeon).", "UppASD, classical Heisenberg Monte Carlo temperature scan with the model's ground state and spin waves (2 spins and 86 couplings per cell, supercells of some thousands of spins): 2.5 min on 2 vCPUs (AMD EPYC).", "Together these used 40 vCPU-minutes."]}}